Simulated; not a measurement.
{"step": "AlH* → Al* + H*", "face": "γ-TiAl(110)", "about": "Part of a network of reactions for the thermal atomic layer deposition of TiAl on itself. The slab was cut from the crystal at rev-vdW-DF2's lattice (a = 2.808, c = 4.064 Å), and is 8.4 Å thick, with its lowest 57% of atoms held and Al outermost. Its indices are those of the usual four-atom cell, whose a is √2 times that one. In rev-vdW-DF2 it had the lowest surface energy, by only 1 to 3%, of 8 endings of 5 low-index faces that aren't polar, each in its smallest cell, at chemical potentials midway between those of the film's equilibria with its two neighbouring solids. In rev-vdW-DF2's tests of this slab with Cl, CO and an adatom, a finer k-mesh than the energies' moved an energy of adsorption by up to 0.02 eV (1.3%), a wider cell (where the site was the same) by 0.02 eV (1.4%), and more held layers by 0.09 eV (6.0%), where the percentages are of those energies' mean size. The film is taken to be this form of the crystal, though it may grow in another, or be amorphous. The clean slab has no moment in rev-vdW-DF2, but r²SCAN+rVV10 has a magnetic state that is 5 meV an atom lower, which isn't used.", "method": "Plane-wave PAW DFT in our DFT code. rev-vdW-DF2 made the structures and vibrations, from starts that learned potentials proposed, and r²SCAN+rVV10, optB88-vdW and RPBE are single points on those structures. optB88-vdW is close kin to rev-vdW-DF2, so their agreement shows little, and RPBE has no dispersion, so it binds large fragments too weakly. A star marks what is adsorbed. Each fragment is alone in its cell on a clean face, where a film that grows is crowded and rough. Energies are electronic, with no zero-point energy unless they say so. The slab is Al48Ti36, with its lowest 48 atoms held, in a cell of 1.37 nm² by 25 Å, with a dipole correction. Its k-mesh is 2×2 shifted for structures and 3×3 for energies, which are extrapolated from a Gaussian smearing of 0.2 eV. Each energy had a search for lower electronic states. rev-vdW-DF2's also tested for a magnet, and the other methods have spin only where it found one. Wavenumbers are with the slab held still, so by the reduced mass the stretch of a bond to one of its atoms is too low, by up to about half where that atom is much the lighter. Reactants and products are each at their lowest found, and apart, from runs that aren't among those timed here. Atoms count as bonded within 1.22 times the sum of their covalent radii plus 0.1 Å, and hollows of different stacking aren't told apart.", "search": "The learned potential PET-MAD began 18 scans and 40 guesses with the bonds half made, and refined the lowest, which it also tried at 24 other places. Another learned potential climbed from 32 copies of the lowest tops. DFT tried 3 of the lowest paths, and a lower one may exist. Moves between sites and conformers are taken to be faster than the step. One calculator jumped between all these structures, which is the likely cause of any warning on its trajectory's energy.", "known_errors": ["Against 15 barriers of small molecules on Ru, Rh, Ir and NiAl, derived from measurements (three are those of functionals that match molecular beams, one of them RPBE), the mean absolute error was 0.41 eV (46% of the mean size) in rev-vdW-DF2, 0.50 (55%) in r²SCAN+rVV10, 0.35 (39%) in optB88-vdW and 0.16 (18%) in RPBE. On average rev-vdW-DF2 put the 7 from the gas 0.56 eV (77%) too low, the 5 splittings on the surface 0.29 eV (31%) too low and the 3 recombinations 0.28 eV (22%) too high. In rev-vdW-DF2, 29 differences between them of over 0.2 eV (0.87 on average) were 58% off, and 86% had the right sign. So rev-vdW-DF2 missed our pass mark (0.2 eV and 25%, with differences under 50% off and 85% right in sign). RPBE met it. Trends between faces are barely tested. No measured case had a halogen, a precursor or a large ligand, or was on Mo or a silicide.", "In all 26 whole reactions that were checked against tabulated enthalpies (of metal halides, carbonyls and RuO₄), all four methods put the way from the gaseous precursor to the film too far uphill, by a mean 1.6 to 1.9 eV a molecule (47% to 57% of the mean size). Their spread doesn't show this error, and how it's shared among the steps is unknown.", "A random 162 steps were searched again on PET-MAD alone, about three times as hard and from another seed. In rev-vdW-DF2 its top was over 0.1 eV lower (about 14% of a typical barrier) in 24, and that much higher in 11. Only 10 of the lower ones were converged saddles that lead to the products, and those were at most 0.5 eV lower.", "As a test of the program alone, VASP made r²SCAN+rVV10 single points on the same structures for 1099 steps of smaller fragments without spin. Its barriers differed from our DFT code's by a mean 0.004 eV (0.6% of their mean size), and by at most 0.03."], "outcome": "The top is a saddle that was converged on DFT's forces, with a negative curvature along its mode. DFT relaxations from its two sides gave the structures before and after it. Those could stop at 0.05 eV/Å, so either may be a shelf and no true minimum.", "top_above_the_reactants_eV": {"rev-vdW-DF2": 0.98, "r²SCAN+rVV10": 1.08, "optB88-vdW": 1.01, "RPBE": 1.05, "range": "0.10 eV, 10% of their mean size (0.10 eV without RPBE)"}, "reaction_energy_eV": {"rev-vdW-DF2": 0.15, "r²SCAN+rVV10": 0.21, "optB88-vdW": 0.19, "RPBE": 0.26, "range": "0.11 eV, 54% of their mean size (0.06 eV without RPBE)", "signs": "agree"}, "rates": {"about": "By transition-state theory, at kT/h over the highest in free energy of the top and the two sides, with no tunnelling, diffusion or count of equivalent paths. Where two fragments meet, a constant is per site, and is to be multiplied by both coverages. The adsorbate's atoms vibrate harmonically on a rigid slab, with imaginary modes and those under 50 cm⁻¹ raised to that, which understates the entropy of what is loosely bound.", "°C": [200, 300, 400], "forward": {"rev-vdW-DF2_zero_point_change_to_the_top_eV": -0.05, "rev-vdW-DF2_prefactor_over_the_top_at_300_°C_per_s": "5.1e+12", "log10_rate_constant_per_s": {"rev-vdW-DF2": [2.7, 4.5, 5.7], "r²SCAN+rVV10": [1.7, 3.6, 5.0], "optB88-vdW": [2.4, 4.2, 5.5], "RPBE": [2.0, 3.9, 5.2], "range": [1.0, 0.9, 0.7], "range_without_RPBE": [1.0, 0.9, 0.7]}}, "backward": {"rev-vdW-DF2_zero_point_change_to_the_top_eV": -0.05, "rev-vdW-DF2_prefactor_over_the_top_at_300_°C_per_s": "6.8e+12", "log10_rate_constant_per_s": {"rev-vdW-DF2": [4.5, 6.0, 7.1], "r²SCAN+rVV10": [4.1, 5.6, 6.7], "optB88-vdW": [4.6, 6.1, 7.1], "RPBE": [4.9, 6.4, 7.4], "range": [0.8, 0.8, 0.7], "range_without_RPBE": [0.5, 0.5, 0.4]}}}, "in_rev-vdW-DF2": {"apart": {"AlH*": "Al to 4 Al and 1 Ti", "Al*": "Al to 4 Al and 1 Ti", "H*": "H to 1 Al and 2 Ti"}, "along_the_path": {"before": {"eV_against_the_top_on_the_structures_mesh": -0.96, "parting_Al1–H2_Å": 1.59, "bonded": "Al to 4 Al and 1 Ti"}, "top": {"eV_against_the_top_on_the_structures_mesh": 0.0, "parting_Al1–H2_Å": 1.88, "bonded": "Al to 4 Al and 2 Ti; H to 1 Al"}, "after": {"eV_against_the_top_on_the_structures_mesh": -0.35, "parting_Al1–H2_Å": 3.32, "bonded": "Al to 4 Al and 1 Ti; H to 2 Al and 1 Ti"}}, "at_the_top": {"bonds_to_the_slab_Å": {"Al1–Al(s)": [2.65, 2.66, 2.91, 3.06], "Al1–Ti(s)": [2.69, 3.28], "H2–Al(s)": [1.78]}, "own_bonds_Å": {"Al1–H2": 1.88}, "bader_charge_e": -0.76, "bader_charges_e": {"Al1": 0.13, "H2": -0.88}, "work_function_eV": {"clean": 4.29, "with_it": 4.33}, "d_band_centre_of_the_bonded_atoms_when_clean_eV": 1.13, "largest_move_of_a_slab_atom_Å": 0.21, "wavenumbers_cm-1": "594i 115 181 224 816 1100", "structure_Å": "Al1 0.00 0.00 1.16; H2 -0.91 1.64 1.04; Ti(s) 0.06 -0.47 -1.48; Ti(s) 0.02 2.30 -1.17; Al(s) 2.12 -1.86 -0.03; Al(s) -1.99 -1.79 0.01; Al(s) 2.21 0.93 0.04; Al(s) -2.21 0.96 0.04"}}, "run_times": ["a search for a fragment's poses with the learned potential PET-MAD (86 atoms): 247 s on 16 vCPUs (Intel Xeon).", "a search for a step's saddles with the learned potential PET-MAD (86 atoms): 554 s on 16 vCPUs (AMD EPYC).", "rev-vdW-DF2 search for a saddle and its ends in our DFT code, with the learned potential PET-MAD choosing the steps, 2 runs (86 atoms): 523 to 679 s each on 16 vCPUs (AMD EPYC).", "rev-vdW-DF2 relaxation of a slab in our DFT code (84 atoms): 24 s on 16 vCPUs (AMD EPYC).", "rev-vdW-DF2 single point on a slab in our DFT code, with a search for lower electronic states, 3 runs (84 to 86 atoms): 22 to 313 s each on 16 vCPUs (AMD EPYC).", "r²SCAN+rVV10 single point on a slab in our DFT code, with a search for lower electronic states, 2 runs (84 to 86 atoms): 85 to 113 s each on 16 vCPUs (AMD EPYC).", "optB88-vdW single point on a slab in our DFT code, with a search for lower electronic states, 2 runs (84 to 86 atoms): 35 to 36 s each on 16 vCPUs (AMD EPYC).", "RPBE single point on a slab in our DFT code, with a search for lower electronic states, 2 runs (84 to 86 atoms): 26 to 34 s each on 16 vCPUs (AMD EPYC).", "searches for saddles and their ends with a learned potential, and not DFT (86 atoms): 23 s on one shared H100.", "rev-vdW-DF2 force constants of an adsorbate by finite differences in our DFT code (86 atoms): 144 s on 16 vCPUs (AMD EPYC)."]}